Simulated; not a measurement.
{"formula": "CaTeO4", "space_group": "P2_1/c", "property": "orbital make-up of the electronic states", "method": {"name": "r²SCAN, with Löwdin's projections of the states", "program": "our DFT code", "known_error": "In our tests on 61 crystals, our DFT code and VASP agreed within 0.05 eV on a centre and 1 point on a share nine times in ten, but another choice of orbitals often changes a share by 10 to 60% of itself, and typically moves a centre by 0.1 eV, or by 0.3 for an early metal's d and 0.7 for a metal's p."}, "notes": ["Our DFT code projects the states on free atoms' orbitals, made orthogonal by Löwdin's method, and our own script averages over energy, so counts and shares are approximate.", "A shell's centre is the mean energy of the middle 80% of its filled states, over all its element's atoms, and its marks are the means around their 10% and 90% points. Its count includes its share of the bonds, so a formally empty shell has one too.", "What a shell has below the lowest energy that is counted, as in the 2s bands of N, O and F, is left out, so its count can be short.", "Energies are from the valence-band top, and states are counted down to −12 eV, or −17 for Te 5s. A shell may have gaps between its marks, so its centre is a mean and needn't be a level. Weight in a distant band can pull a mark far out, and the centre too.", "The shares of the highest filled and the lowest empty state are means over any states that are degenerate with them. Those within 0.3 eV can differ, since a flatter band nearby can outweigh that state.", "The rest of the states lies in shells that aren't named, such as most elements' outer s, or in no orbital, as between the atoms. Most metals' empty p shells aren't projected on, so their neighbours' counts and shares take in part of that weight.", "The empty d shell of Ca is projected on for the shares, and not for the counts.", "The d shell of Ca is wide enough to take in part of the neighbours' states, so its weight in the filled states can be too high.", "These states are calculated without spin–orbit coupling, which would split Te 5p.", "The remaining notes are on the crystal's structure and ground state.", "The gap in r²SCAN is typically 20 to 30% too narrow, by our tests."], "values": {"filled_shells": {"Te 5s": {"electrons_per_atom": 0.7, "centre_eV": -9.53, "lower_mark_eV": -10.8, "upper_mark_eV": -6.4}, "Te 5p": {"electrons_per_atom": 1.3, "centre_eV": -5.47, "lower_mark_eV": -7.9, "upper_mark_eV": -3.3}, "O 2p": {"electrons_per_atom": 5.1, "centre_eV": -2.29, "lower_mark_eV": -5.9, "upper_mark_eV": -0.7}}, "shares_within_0.3_eV_of_the_valence_band_top_percent": {"O 2p": 98, "Ca 3d": 1, "the rest": 1}, "shares_within_0.3_eV_of_the_conduction_band_bottom_percent": {"O 2p": 43, "Te 5s": 29, "Ca 3d": 3, "the rest": 25}, "shares_of_the_highest_filled_state_percent": {"O 2p": 99, "the rest": 1}, "shares_of_the_lowest_empty_state_percent": {"O 2p": 40, "Te 5s": 28, "Ca 3d": 3, "the rest": 29}}, "structure": {"cell": {"a": 5.828, "b": 4.957, "c": 5.563, "beta": 106.06}, "sites": [["Ca", "2a", 0, 0, 0], ["Te", "2d", 0.5, 0, 0.5], ["O", "4e", 0.1986, 0.1478, 0.3987], ["O", "4e", 0.3727, 0.7478, 0.7113]], "relaxed_in": "r²SCAN", "starting_structure": "a calculated one from the Alexandria database"}, "ground_state": {"method": "r²SCAN", "program": "our DFT code", "energy_above_hull_meV_per_atom": 30, "magnetic_order": "none"}, "notes_on_the_results": {"notes": ["The remaining notes are on the crystal's structure and ground state.", "The crystal lies 30 meV per atom above another structure of this formula, one from the Materials Project in space group Pbcn."]}, "run_times": {"this_property": ["Our DFT code, r²SCAN single point with density of states, 2 runs (12 atoms, 5×5×5 k-mesh, 1,210-point k-mesh for the density of states): 19 to 22 s each on 16 vCPUs (AMD EPYC).", "Of these, the runs added for the analysis of the shells (methods run: r²SCAN) used 5.1 vCPU-minutes.", "Of these, the runs added for the analysis of the band edges (methods run: r²SCAN) used 5.9 vCPU-minutes.", "A calculation may also rest on runs that weren't added for it."]}}